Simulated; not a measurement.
{"formula": "K2Pt(SeO3)2", "space_group": "C2/m", "property": "Bader charges", "method": {"name": "r²SCAN+rVV10, with Bader's analysis of the density", "program": "our DFT code", "known_error": "In our tests on over 100 crystals, our DFT code's and VASP's mean charges of an element differed by 0.01 e in the median, and by about 0.3 e at most, in perchlorates, where our DFT code's match a calculation with all the electrons."}, "notes": ["Sites are numbered by element in the order of the structure's list, and are given only where an element's atoms differ by 0.05 e or more.", "A Bader charge is not an oxidation state: in a salt it's usually smaller, and in an alloy it also counts how the atoms share the space.", "Our own script averages the atoms' charges, and gives any maximum of the density on a bond between two like atoms of a non-metal or metalloid to those atoms.", "The values leave out spin–orbit coupling.", "The remaining notes are on the crystal's structure and ground state.", "In our tests on compounds of Rh, Ir, Pd, Pt or Au with oxygen or a halogen, the gap in r²SCAN+rVV10 was typically 30 to 50% narrower than HSE06's, which may itself be too wide."], "structure": {"cell": {"a": 11.919, "b": 5.24, "c": 7.503, "beta": 125.6}, "sites": [["K", "4i", 0.194, 0, 0.791], ["Pt", "2a", 0, 0, 0], ["Se", "4i", 0.4244, 0, 0.6581], ["O", "4i", 0.4041, 0, 0.2018], ["O", "8j", 0.1192, 0.2474, 0.2445]], "relaxed_in": "r²SCAN+rVV10", "starting_structure": "a calculated one from the Alexandria database"}, "values": {"mean_charges_e": {"K": 0.87, "Pt": 0.9, "Se": 2.0, "O": -1.11}, "charges_of_unlike_sites_e": {"O1": -1.17, "O2": -1.07}, "mean_basin_volumes_Å3": {"K": 20.7, "Pt": 22.1, "Se": 16.7, "O": 15.4}}, "ground_state": {"method": "r²SCAN+rVV10", "program": "our DFT code", "energy_above_hull_meV_per_atom": 106, "magnetic_order": "none"}, "run_times": {"this_property": ["Our DFT code, r²SCAN+rVV10 single point with Bader charges (11 atoms, 200 k-points): 11 s on 16 vCPUs (Intel Xeon)."]}}